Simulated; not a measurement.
{"formula": "Ba3Pd2Zn4", "space_group": "C2/m", "property": "relaxed structure and formation energy", "method": {"name": "r²SCAN", "program": "dft", "known_error": "On alloys and other crystals with few anions or none in our tests, it missed measured formation enthalpies by 0.05 eV per atom and volumes by 1.5% on average. Its competing phases and elements may have used any of our builds. Put on one zero, their energies agreed within 0.13 meV per atom in nine of ten, but about one magnetic run in fifty ended in another state."}, "notes": ["A learned potential took the relaxation's first steps, and DFT finished it. No distortion of lower symmetry was looked for, except any that an order of spins or orbitals brings, so the crystal may be unstable against one.", "The hull is built from a list of measured and predicted phases of these elements, in the same method. Most of those were relaxed by a learned potential and then loosely by DFT, which in a few left the potential's cell as it was.", "In our tests the cohesive energies of 22 transition metals missed by 0.4 eV per atom on average, and a compound carries its elements' errors in proportion.", "The states at the Fermi level are averaged over about 0.1 eV.", "A label such as Ba1 counts that element's sites, in the structure's order.", "The formation energy is relative to bcc Ba, fcc Pd (ferromagnetic in r²SCAN, unlike the real metal; the moments lower that metal by about 10 meV per Pd atom) and hcp Zn.", "Our list of phases has no other structure of this formula, so none was compared."], "structure": {"cell": {"a": 12.169, "b": 4.474, "c": 9.132, "beta": 100.37}, "sites": [["Ba", "2a", 0, 0, 0], ["Ba", "4i", 0.3315, 0, 0.3404], ["Pd", "4i", 0.3883, 0, 0.7243], ["Zn", "4i", 0.0536, 0, 0.3802], ["Zn", "4i", 0.2772, 0, 0.9401]], "relaxed_in": "r²SCAN", "before_relaxation": {"source": "a calculated one from the Alexandria database", "space_group": "C2/m", "cell": {"a": 12.165, "b": 4.588, "c": 9.152, "beta": 100.83}, "sites": [["Ba", "2a", 0, 0, 0], ["Ba", "4i", 0.331, 0, 0.339], ["Pd", "4i", 0.3904, 0, 0.7231], ["Zn", "4i", 0.0532, 0, 0.3808], ["Zn", "4i", 0.2776, 0, 0.9395]]}}, "values": {"formation_energy_eV_per_atom": -0.412, "energy_above_hull_meV_per_atom": 33, "cohesive_energy_eV_per_atom": 2.66, "band_gap_eV": 0.0, "states_at_fermi_level_per_eV_per_atom": 0.68, "unenhanced_sommerfeld_coefficient_mJ_per_K2_per_mol_of_atoms": 1.6, "density_g_per_cm3": 6.02, "volume_Å3_per_atom": 27.17, "magnetic_order": "none", "dimensions_of_bonding": 3, "is_polar": false, "nearest_neighbours_Å": {"Pd–Zn": 2.58, "Ba–Zn": 3.42, "Ba–Pd": 3.45}, "neighbours": {"Ba1": "8 Zn (2 at 3.42, 4 at 3.48 and 2 at 3.51 Å) and 4 Pd at 3.46 Å", "Ba2": "4 Pd (1 at 3.45, 2 at 3.46 and 1 at 3.56 Å) and 8 Zn at 3.47 to 3.60 Å", "Pd": "3 Zn at 2.58 Å and 6 Ba (1 at 3.45, 4 at 3.46 and 1 at 3.56 Å)", "Zn1": "2 Pd at 2.58 Å, 1 Zn at 2.74 Å and 6 Ba at 3.42 to 3.49 Å", "Zn2": "1 Pd at 2.58 Å, 2 Zn at 2.63 Å and 6 Ba (4 at 3.48, 1 at 3.51 and 1 at 3.60 Å)"}, "lowest_mixture_of_other_formulas": [{"formula": "BaPdZn", "space_group": "P6_3/mmc", "share_of_atoms": 0.467, "formation_energy_eV_per_atom": -0.546, "structure_is_from": "OQMD"}, {"formula": "BaZn5", "space_group": "Cmcm", "share_of_atoms": 0.267, "formation_energy_eV_per_atom": -0.26, "structure_is_from": "the Materials Project"}, {"formula": "Ba2PdZn", "space_group": "R3m", "share_of_atoms": 0.267, "formation_energy_eV_per_atom": -0.456, "structure_is_from": "OQMD"}], "energy_above_that_mixture_meV_per_atom": 33}, "notes_on_the_results": {"notes": ["The relaxed crystal is itself among the listed phases, one from Alexandria.", "No lower state came from starting with parallel or opposed spins."]}, "run_times": {"relaxation_and_ground_state": ["The learned potential PET-MAD, first guess at the structure, which DFT may not use (9 atoms): 12 s on 4 vCPUs (AMD EPYC).", "r²SCAN single point, 4 runs (9 atoms): from 12 s (160 k-points, light settings) to 21 s (50 k-points, spin-polarised) on 4 vCPUs (AMD EPYC), summing to 63 s.", "r²SCAN single point, 9 runs: from 9 s (9 atoms, 162 k-points, spin-polarised, light settings) to 35 s (18 atoms, 96 k-points, spin-polarised, light settings) on 16 vCPUs (AMD EPYC), summing to 2.5 min.", "r²SCAN relaxation, 2 runs (9 atoms): 11 s (162 k-points, 4 steps) and 24 s (384 k-points, 5 steps) on 16 vCPUs (AMD EPYC).", "r²SCAN single point with band energies (9 atoms, 200 k-points, bands at 252 k-points): 18 s on 16 vCPUs (AMD EPYC).", "Together these used 59 vCPU-minutes."]}}